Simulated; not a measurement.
{"formula": "ZrTiO4", "space_group": "P2/c", "property": "lattice thermal conductivity", "of": {"temperature_K": 600}, "method": {"name": "the phonons' Boltzmann equation with three-phonon, four-phonon and isotope scattering, and wave-like tunnelling between branches, on forces from r²SCAN", "program": "The DFT code, phono3py 4.13 and FourPhonon 1.3, with our own scripts for the force constants", "known_error": "In our test of r²SCAN near 300 K on 7 crystals with such strongly damped phonons, it was typically a factor of 1.4 from the measured value, and mostly too low."}, "notes": ["The crystal is taken as perfectly ordered, and any mixing of its elements on one kind of site, as in a solid solution, would usually lower the conductivity, and greatly if their masses differ widely.", "The conductivity is a mean over directions, for the perfect lattice as it is at 0 K, whether or not that survives to this temperature.", "The force constants were fitted to the forces in 118 randomly displaced supercells, with Born charges found by perturbation theory with r²SCAN.", "The strongest bonds set the cubic forces' share, which says little of a loosely held atom.", "The carriers' medians are weighted by the heat that each mode carries, and that of the free path needn't be the product of the other two. These medians follow whichever modes still carry the heat, so more scattering can raise them.", "Branches are counted from the lowest at each wavevector.", "The phonons' mesh has 729 wavevectors, and a listed mode's share of the heat is that of all its equivalent wavevectors together. The modes nearest Γ also stand for the longer waves that the mesh misses, so their shares, and those of the lowest frequencies, depend on the mesh.", "Tunnelling between branches is in the conductivity, and is left out of the shares of the heat and of the medians.", "The grains' walls are taken to scatter every phonon. The values by axis within one grain have the bulk crystal's tunnelling.", "An element's sites are numbered in the order in which the structure lists them.", "Wavevectors q are in the reciprocal axes of the conventional cell.", "The remaining notes are on the crystal's structure and ground state.", "In a wide-gap oxide of Ti, V, Nb, Ta, Mo or W, the gap in r²SCAN is typically 0 to 15% below the measured edge of absorption, by our tests."], "caution": "Some of these results are doubtful; see the notes after them.", "values": {"conductivity_W_per_m_K": 3.7, "conductivity_by_axis_W_per_m_K": {"a": 3.9, "b": 2.8, "c": 4.2}, "principal_conductivities_W_per_m_K": [2.8, 3.7, 4.4], "isotopically_pure_conductivity_W_per_m_K": 3.7, "conductivity_in_100_nm_grains_W_per_m_K": 3.3, "conductivity_by_axis_within_one_100_nm_grain_W_per_m_K": {"a": 3.3, "b": 2.7, "c": 3.8}, "frequency_below_which_heat_is_carried_in_100_nm_grains_cm-1": {"50%": 126, "90%": 441}, "percent_of_heat_by_the_lowest_three_branches_in_100_nm_grains": 57, "lattice_thermal_diffusivity_mm2_per_s": 1.0, "isochoric_heat_capacity_MJ_per_m3_K": 3.58, "heat_carriers": {"median_free_path_nm": 5.0, "median_speed_km_per_s": 3.7, "median_lifetime_ps": 1.3, "percent_of_heat_capacity_that_carries_half_the_heat": 1.5}, "frequency_below_which_heat_is_carried_cm-1": {"50%": 107, "90%": 415}, "percent_of_heat_by_frequency_cm-1": {"0 to 100": 47, "100 to 200": 24, "200 to 300": 12, "300 to 400": 6, "400 to 500": 4, "500 to 600": 3, "over 600": 4}, "percent_of_heat_by_branch": {"1": 16, "2": 25, "3": 22, "4": 3, "5": 3, "6": 3, "7 to 36": 29}, "modes_that_carry_the_most_heat": [{"branch": 3, "at": "q = (1/9, 0, 0)", "equivalent_wavevectors": 2, "frequency_cm-1": 70, "speed_km_per_s": 9.0, "lifetime_ps": 11, "percent_of_heat": 5.5}, {"branch": 3, "at": "q = (0, 0, 1/9)", "equivalent_wavevectors": 2, "frequency_cm-1": 67, "speed_km_per_s": 8.9, "lifetime_ps": 7.5, "percent_of_heat": 3.5}, {"branch": 2, "at": "q = (1/9, 0, 1/9)", "equivalent_wavevectors": 2, "frequency_cm-1": 57, "speed_km_per_s": 4.8, "lifetime_ps": 14, "percent_of_heat": 1.6}, {"branch": 3, "at": "q = (1/9, 1/9, 0)", "equivalent_wavevectors": 4, "frequency_cm-1": 81, "speed_km_per_s": 7.7, "lifetime_ps": 2.2, "percent_of_heat": 1.4}, {"branch": 2, "at": "q = (1/9, 1/9, 1/9)", "equivalent_wavevectors": 4, "frequency_cm-1": 63, "speed_km_per_s": 4.5, "lifetime_ps": 7.3, "percent_of_heat": 1.3}, {"branch": 3, "at": "q = (1/9, 0, −1/9)", "equivalent_wavevectors": 2, "frequency_cm-1": 80, "speed_km_per_s": 7.6, "lifetime_ps": 3.9, "percent_of_heat": 1.3}, {"branch": 2, "at": "q = (0, 0, 1/9)", "equivalent_wavevectors": 2, "frequency_cm-1": 29, "speed_km_per_s": 3.9, "lifetime_ps": 13, "percent_of_heat": 1.2}, {"branch": 2, "at": "q = (0, 1/9, 0)", "equivalent_wavevectors": 2, "frequency_cm-1": 29, "speed_km_per_s": 4.0, "lifetime_ps": 13, "percent_of_heat": 1.2}], "heat_capacity_weighted_anharmonic_linewidth_percent_of_frequency": 5.2, "cubic_forces_at_classical_thermal_displacements_percent_of_harmonic": 18, "four_phonon_percent_of_heat_carrying_phonons_scattering": 11, "tunnelling_percent_of_conductivity": 25}, "structure": {"cell": {"a": 4.901, "b": 5.186, "c": 5.047, "beta": 97.34}, "sites": [["Zr", "2e", 0, 0.237, 0.25], ["Ti", "2f", 0.5, 0.6948, 0.25], ["O", "4g", 0.239, 0.0776, 0.5915], ["O", "4g", 0.2558, 0.4355, 0.9941]], "relaxed_in": "r²SCAN", "starting_structure": "a calculated one from the Alexandria database"}, "ground_state": {"method": "r²SCAN", "program": "dft", "energy_above_hull_meV_per_atom": 5, "magnetic_order": "none"}, "notes_on_the_results": {"notes": ["The direction of the lowest principal value lies along b.", "The conductivity would be 9% higher without four-phonon scattering, and 1% lower in the relaxation-time approximation.", "Our own correction for the longest sound waves, which phono3py's mesh samples poorly, gives 9% of the conductivity.", "Tunnelling isn't calculated again for the mean values without four-phonon scattering, with one isotope of each element and in grains, but is held at 0.93 W/(m K).", "By the fitted force constants, the lowest optical mode at Γ is 143 cm⁻¹, with 80% of its kinetic energy on Zr and 11% on Ti; and the lowest mode of the waves that double the cell, at q = (0, 1/2, 0), is 91 cm⁻¹, with 63% of its kinetic energy on Zr, 23% on Ti and 14% on O (13% on O1).", "At 600 K its phonons are strongly damped. Heat then also shifts their frequencies, which is left out, and can change the value by a third or more.", "A separate calculation of its harmonic spectrum, by frozen waves, found no imaginary mode at its own wavevectors."]}, "run_times": {"this_property": ["Drawing of randomly displaced supercells: 2 s on 4 vCPUs (AMD EPYC).", "r²SCAN single point, 48 runs: from 8 s (60 atoms, 2×2×2 k-mesh) to 21 s (60 atoms, 12 k-points) on 16 vCPUs, summing to 8.6 min.", "r²SCAN single point, 74 runs: from 9 s (36 atoms, 2×2×2 k-mesh) to 49 s (60 atoms, 6 k-points) on 4 vCPUs, summing to 22 min.", "r²SCAN DFPT permittivity and Born charges with their ground state (12 atoms, 90 k-points, further k-points of its own for the field's response): 7 s on 16 vCPUs (AMD EPYC).", "phono3py and FourPhonon, phonon Boltzmann transport with three-phonon scattering and randomly sampled four-phonon processes, after a fit of force constants to given forces (12 atoms, 729 three-phonon q-points): 6.8 min on 16 vCPUs (Intel Xeon).", "Together these used 5.6 vCPU-hours."]}}